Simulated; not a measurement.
{"formula": "Li4PbMnO6", "space_group": "C2", "property": "orbital make-up of the electronic states", "method": {"name": "r²SCAN+U (U = 1.7 eV on Mn), with Löwdin's projections of the states", "program": "our DFT code", "known_error": "In our tests on eleven compounds of Cr to Ni, VASP's U, which acts on other orbitals than our DFT code's, gave the d states 1 to 9 points more of the valence edge, in one made the lowest empty state another band's, and moved the d states' centre up by up to 0.4 eV and the anion's p down by up to 0.6 in the five where those were compared, while another choice of orbitals often changes a share by 10 to 60% of itself."}, "notes": ["Our DFT code projects the states on free atoms' orbitals, made orthogonal by Löwdin's method, and our own script averages over energy, so counts and shares are approximate.", "A shell's centre is the mean energy of the middle 80% of its filled states, over all its element's atoms, and its marks are the means around their 10% and 90% points. Its count includes its share of the bonds, so a formally empty shell has one too.", "What a shell has below the lowest energy that is counted, as in the 2s bands of N, O and F, is left out, so its count can be short.", "Energies are from the valence-band top, and states are counted down to −12 eV, or −17 for Pb 6s. A shell may have gaps between its marks, so its centre is a mean and needn't be a level. Weight in a distant band can pull a mark far out, and the centre too.", "The U lowers the filled states of the shell that it acts on and raises the empty ones, so these figures depend on its size.", "The shares of the highest filled and the lowest empty state are means over any states that are degenerate with them. Those within 0.3 eV can differ, since a flatter band nearby can outweigh that state.", "The rest of the states lies in shells that aren't named, such as most elements' outer s, or in no orbital, as between the atoms. Most metals' empty p shells aren't projected on, so their neighbours' counts and shares take in part of that weight.", "These states are calculated without spin–orbit coupling, which would split Pb 6p.", "The remaining notes are on the crystal's structure and ground state.", "In our tests on oxides, the gap in r²SCAN with a U missed measured ones by 0.5 eV on average, and was about as often too wide as too narrow.", "r²SCAN+U can choose the wrong magnetic order, or give one to a crystal that really has none."], "values": {"filled_shells": {"Pb 6s": {"electrons_per_atom": 0.9, "centre_eV": -6.85, "lower_mark_eV": -7.1, "upper_mark_eV": -4.3}, "Pb 6p": {"electrons_per_atom": 0.9, "centre_eV": -3.42, "lower_mark_eV": -4.7, "upper_mark_eV": -1.4}, "Mn 3d": {"electrons_per_atom": 4.8, "centre_eV": -3.4, "lower_mark_eV": -5.0, "upper_mark_eV": -0.9}, "O 2p": {"electrons_per_atom": 5.1, "centre_eV": -1.9, "lower_mark_eV": -4.2, "upper_mark_eV": -0.3}}, "shares_within_0.3_eV_of_the_valence_band_top_percent": {"O 2p": 94, "Mn 3d": 3, "the rest": 3}, "shares_within_0.3_eV_of_the_conduction_band_bottom_percent": {"Mn 3d": 46, "O 2p": 39, "Pb 6s": 4, "Pb 6p": 2, "the rest": 9}, "shares_of_the_highest_filled_state_percent": {"O 2p": 97, "Mn 3d": 1, "the rest": 2}, "shares_of_the_lowest_empty_state_percent": {"Mn 3d": 51, "O 2p": 35, "Pb 6p": 3, "Pb 6s": 1, "the rest": 10}}, "structure": {"cell": {"a": 5.204, "b": 9.197, "c": 5.115, "beta": 108.22}, "sites": [["Li", "2a", 0, 0, 0], ["Li", "2a", 0, 0.2888, 0], ["Li", "2a", 0, 0.671, 0], ["Li", "2b", 0, 0.8184, 0.5], ["Pb", "2b", 0, 0.4842, 0.5], ["Mn", "2b", 0, 0.1534, 0.5], ["O", "4c", 0.221, 0.0078, 0.733], ["O", "4c", 0.23, 0.1525, 0.2713], ["O", "4c", 0.2204, 0.3026, 0.7341]], "relaxed_in": "r²SCAN+U (U = 1.7 eV on Mn)", "starting_structure": "a calculated one from the Open Quantum Materials Database"}, "ground_state": {"method": "r²SCAN+U", "program": "our DFT code", "energy_above_hull_meV_per_atom": 31, "magnetic_order": "antiferromagnetic"}, "run_times": {"this_property": ["Our DFT code, r²SCAN+U single point with density of states (24 atoms, 75 k-points, 924-point k-mesh for the density of states, spin-polarised): 4.4 min on 16 vCPUs (Intel Xeon)."]}}